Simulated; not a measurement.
{"formula": "Al2SiO5", "space_group": "Pnnm", "property": "large polarons", "method": {"name": "r²SCAN, by Fröhlich's model and Feynman's solution of it, from the band masses, the Born charges and the vibrations at Γ", "program": "dft", "known_error": "In our tests on six simple semiconductors and halides, the electrons' coupling lay within 20% of the value that follows from measurements in five (listed by Devreese, arXiv:cond-mat/0004497) and was half of it in CuCl (whose measured phonon we took from memory), and holes, edges of d or f bands and compounds of Pb, Bi or Po weren't tested."}, "notes": ["Masses are in electron masses, at the polar phonons' energy from each band edge, and α is the Fröhlich coupling. The model leaves out short-range forces, which can trap a carrier whatever its α.", "The remaining notes are on the crystal's structure and ground state.", "The gap in r²SCAN is typically 20 to 30% too narrow, by our tests."], "caution": "Some of these results are doubtful; see the notes after them.", "structure": {"cell": {"a": 7.791, "b": 7.897, "c": 5.558}, "sites": [["Al", "4e", 0, 0, 0.2418], ["Al", "4g", 0.1297, 0.3612, 0], ["Si", "4g", 0.2462, 0.7484, 0], ["O", "4g", 0.0773, 0.1371, 0], ["O", "4g", 0.1029, 0.5999, 0], ["O", "4g", 0.4247, 0.6376, 0], ["O", "8h", 0.2298, 0.8666, 0.2396]], "relaxed_in": "r²SCAN", "starting_structure": "a measured one from the Crystallography Open Database"}, "values": {"electron_frohlich_coupling": 1.93, "electron_polaron_binding_meV": 189, "electron_polaron_mass_m_e": 0.68, "hole_frohlich_coupling": 5.62, "hole_polaron_binding_meV": null, "hole_polaron_mass_m_e": null, "mean_longitudinal_polar_phonon_meV": 95}, "ground_state": {"method": "r²SCAN", "program": "dft", "energy_above_hull_meV_per_atom": 0, "magnetic_order": "none"}, "notes_on_the_results": {"notes": ["ε∞ is 2.66 and ε₀ is 7.00, and 1/ε∞ − 1/ε₀, as a mean over directions, is 0.231. The longitudinal polar modes that screen most lie between 58 and 133 meV.", "Electrons, at Γ: the conductivity mass is 0.47, and α uses ⟨√m⟩² = 0.47. Summed over the polar modes, α is 1.93, and with a mean phonon of 95 meV the length √(ħ/2mω) is 9.2 Å. The polaron is bound by 189 meV, and its mass is 0.68.", "Holes, at Γ: the conductivity mass is 3.6, and α uses ⟨√m⟩² = 4.1. Summed over the polar modes, α is 5.62, and with a mean phonon of 96 meV the length √(ħ/2mω) is 3.1 Å. The polaron is bound by 595 meV, and its mass is 41. With the band's anisotropy, the coupling is taken to add to the polaron's mass as α = 6.69 would in a round band. By direction and band, the masses run from about 2.0 to 9.5 or more, so one mass stands for them only roughly. The polaron's binding and mass count as no value, since so strongly coupled a carrier may well trap itself and hop, which a large polaron's model doesn't describe."]}, "run_times": {"this_property": ["r²SCAN DFPT Γ-point phonons, permittivity and Born charges with their ground state (32 atoms, 24 k-points): 59 s on one H100 GPU.", "r²SCAN single point with band energies (32 atoms, 24 k-points, bands at 56 k-points): 7 s on 16 vCPUs (AMD EPYC).", "r²SCAN single point with band energies, 3 runs (32 atoms, 24 k-points): from 7 s (bands at 5 k-points) to 18 s (bands at 7 k-points) on 4 vCPUs, summing to 33 s.", "Together these used 4.1 vCPU-minutes and 59 s of an H100."]}}